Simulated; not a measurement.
{"formula": "Sr3Sn2O7", "space_group": "Cmcm", "property": "point defect", "of": {"defect": "O vacancy", "site": ["O", "4c", 0, 0.6836, 0.25]}, "method": {"name": "r²SCAN supercell at one k-point, searched from several starting structures in PBEsol, corrected for its size, and set against HSE06's band edges", "program": "VASP 6.6.1, with our DFT code for the band edges and the permittivity, and pydefect 0.10.1 for the correction", "known_error": "Seven anion vacancies' levels were 0.6 eV from measured ones on average; formation energies were 0.5 eV off for Schottky and Frenkel pairs, nearly all in halides, and a like calculation of neutral oxygen vacancies was 0.8 eV off."}, "notes": ["The remaining notes are on the crystal's structure and ground state.", "The gap in r²SCAN is typically 20 to 30% too narrow, by our tests."], "caution": "Some of these results are doubtful; see the notes after them.", "values": {"host_band_gap_eV": 4.09, "stable_charges": [2, 0], "further_charges_may_be_stable": true, "transition_levels": [{"charges": "+2/0", "above_valence_band_eV": 2.9, "below_conduction_band_eV": 1.19}], "formation_energy_with_fermi_level_at_valence_band_top_eV": {"+2": -4.3, "+1": -1.34, "0": 1.49}, "formation_energy_with_fermi_level_in_mid_gap_eV": -0.21, "growth_for_these_energies": {"favours_the_defect": "most", "chemical_potentials_from_elements_at_0_K_eV": {"O": -3.16}, "in_equilibrium_with": ["elemental Sn", "solid Sr₂SnO₄ from the Materials Project"]}, "opposite_growth": {"chemical_potentials_from_elements_at_0_K_eV": {"O": -1.1}, "in_equilibrium_with": ["O₂ gas at 1000 K and 1 bar"], "adds_to_formation_energy_eV": 2.06}, "capture_of_a_carrier": {"charge_before": 0, "captures": "hole", "zero_phonon_line_eV": 2.83, "relaxation_energy_eV": 1.21, "mean_phonon_energy_meV": 46, "huang_rhys_factor": 26.5, "classical_barrier_to_nonradiative_capture_eV": 0.54, "emission_peak_if_radiative_eV": 1.62, "emission_width_at_300_K_eV": 0.66}}, "structure": {"cell": {"a": 20.539, "b": 5.798, "c": 5.722}, "sites": [["Sr", "4c", 0, 0.2468, 0.25], ["Sr", "8g", 0.1868, 0.2387, 0.25], ["Sn", "8g", 0.0985, 0.7489, 0.25], ["O", "4c", 0, 0.6836, 0.25], ["O", "8e", 0.0843, 0, 0], ["O", "8e", 0.3898, 0, 0], ["O", "8g", 0.197, 0.8036, 0.25]], "relaxed_in": "r²SCAN", "starting_structure": "a calculated one from the Materials Project"}, "ground_state": {"method": "r²SCAN", "program": "our DFT code", "energy_above_hull_meV_per_atom": 1, "magnetic_order": "none"}, "notes_on_the_results": {"notes": ["The perfect crystal gains by a distortion that a defect or a carrier set off in another calculation, so it is probably unstable at 0 K, and these numbers are for the undistorted form.", "Charges from +2 to 0 were calculated, in a supercell of 96 atoms whose images lie 11.6 Å apart. There, at one mean-value k-point, away from Γ, VASP relaxed eight defect structures with PBEsol, and then, with r²SCAN, the best at each charge that the defect held. A relaxation stops, often at its first step in the second functional, once it is predicted to gain under 4 meV more in the first or 8 meV in the second, and that gain is counted. One that runs out of steps may have up to 50 meV left. The size correction (after Kumagai and Oba) uses a static permittivity taken as 13 to 33 by axis. In our DFT code's perturbation theory with r²SCAN a polar vibration is imaginary, at 55i cm⁻¹, so the crystal has no static permittivity of its own, and that vibration is taken as real and very soft. Of three sites it is on the one that is lowest at a charge of +2, by 0.18 and 0.33 eV in PBEsol. Its other charges were started only there, and on another site its levels may differ. Of the four sites that O has, only three were calculated.", "Aligned by the mean electrostatic potential, HSE06's valence-band top lies 0.80 eV below r²SCAN's, and its conduction-band bottom 0.13 eV above r²SCAN's, whose gap is 3.16 eV with the supercell's settings. These values leave out spin–orbit coupling, which hardly changes the ground state's gap. Unless it is said below, a deep level stays put while those edges move, so its depth changes by that edge's shift.", "The level (+2/0) takes more than one electron at once, but there the charge +1 lies 0.06 eV higher, so near that a negative U isn't shown.", "At a charge of +2, its 2 nearest Sn (at first 2.06 Å away) move about 0.15 Å outwards. At a charge of 0, its 2 nearest Sn (at first 2.06 Å away) move about 0.2 Å inwards.", "These energies put the crystal 1 meV per atom above its competing phases of other formulas, which is within the functional's error, so it is taken as level with them, which narrows the chemical potentials' range or fixes them.", "At a charge of 0 the defect can capture a hole from the valence-band top, which frees 2.83 eV. The atoms then move, by 4.6 amu^½ Å in mass-weighted distance, and give 1.21 eV to phonons, so the emission peaks at 1.62 eV. Of that relaxation, 0.35 eV is the correction for the cell's size, mostly for the ions' polarisation beyond it. The motion and its forces are only those within the cell. By the forces that set off that motion, the phonons' mean energy is 46 meV, and so the Huang–Rhys factor is 26. That makes the band 0.55 eV wide at half its height in the cold, and 0.66 eV at 300 K. The two states' parabolas cross 0.54 eV up, which is the classical barrier to capture without light. Any error in HSE06's gap passes into these energies. This capture is at the level (+1/0), 2.83 eV above the valence-band top and 1.26 eV below the conduction-band bottom. That isn't among the levels above, since the state at a charge of +1 misses being stable by 0.06 eV where it comes nearest. In that state, with one unpaired electron, its 2 nearest Sn (at first 2.06 Å away) move by under 0.05 Å on average. Stiff modes rule the phonons' mean energy, so the Huang–Rhys factor is a lower bound. In our tests in GaN, this method's emission peaks were 0.15 to 0.9 eV too low.", "No run was made at a negative charge, since the search stops where PBEsol shows no level of the defect's own for more electrons, so such a state isn't ruled out.", "O₂ is taken as no richer than at 1000 K and 1 bar, and all else is at 0 K. With the Fermi level less than 2.15 eV above the valence-band top its energy is below zero, so it would form until it had pushed the Fermi level back.", "HSE06 often makes so wide a gap too narrow, by a few tenths of an eV or, in the widest, by over 2 eV, so levels may lie further from one edge or both than is given, and one just inside the true gap may be missed. The edges' error also passes into the formation energies of charged states, and of those with a shallow or localised carrier."]}, "run_times": {"this_property": ["Our DFT code, r²SCAN single point (24 atoms, 32 k-points): 8 s on 4 vCPUs (Intel Xeon 6975P-C).", "Our DFT code, HSE06 single point with band energies (24 atoms, 20 k-points, bands at 2 k-points): 2.1 min on 16 vCPUs (Intel Xeon).", "Our DFT code, r²SCAN single point with band energies (24 atoms, 75 k-points, bands at 4 k-points): 17 s on 4 vCPUs (AMD EPYC 9R45).", "Our DFT code, r²SCAN DFPT Γ-point phonons, permittivity and Born charges with their ground state (24 atoms, 32 k-points, further k-points of its own for the field's response): 40 s on 16 vCPUs (AMD EPYC).", "pydefect, finite-size charge corrections, 10 runs: 1 to 4 s each on 4 vCPUs, summing to 24 s.", "Its runs, timed or not, include those on the perfect crystal, and any on an element, but not those behind its hull of competing phases."]}}